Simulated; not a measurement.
{"formula": "HfCuSi2", "space_group": "P4/nmm", "property": "optical response and colour of a metal", "method": {"name": "r²SCAN", "program": "dft", "known_error": "In our tests on 21 metals, its reflectance near 633 nm missed the measured one by 4 percentage points in the median, but by 19 to 28 in copper, TiN and AuAl₂, and in an earlier test by 38 in VN."}, "notes": ["The spectrum is that of independent particles, without local fields or spin–orbit coupling. The free electrons' damping isn't calculated, but taken as 0.1 eV. The transitions between bands are smeared by 0.1 eV, and their lifetimes, which would smooth peaks and dips, are left out.", "A reflectance is a flat surface's at normal incidence, and the colour is that of its mirror reflection in daylight. They and ε are means over polarisations. The film is free-standing and has that mean ε, and the sunlight is AM1.5G. The sphere is far smaller than the wavelength, and a value for a range is a mean over photon energy.", "r²SCAN puts the filled d bands of Cu too high, so any transitions from them begin too low, in a true metal by some tenths of an eV.", "The lowest plasmon is taken as the first energy at which ε₁ rises through zero with an ε₂ under 2, or under 5 if that zero is sharp. The strongest peak of energy loss can lie far higher. Over 8 eV ε₁ often grazes zero, so the plasmon can be many eV wide, and another zero could have counted. Its energy hasn't been tested against measurement."], "values": {"unscreened_plasma_energy_of_free_electrons_eV": 4.53, "least_unscreened_plasma_energy_over_polarisations_eV": 3.66, "polarisation_of_plasmon_and_onset": "across c", "lowest_plasmon_eV": 18.79, "interband_onset_eV": null, "reflectance_percent": {"450 nm": 50, "550 nm": 51, "633 nm": 55, "650 nm": 56}, "permittivity_at_633_nm": {"ε1": 0.99, "ε2": 23}, "interband_ε2": {"0.5 eV": 36, "0.75 eV": 22, "1 eV": 21, "1.25 eV": 22, "1.5 eV": 28, "2 eV": 21, "3 eV": 15, "5 eV": 13}, "colour_CIELAB": {"L*": 77, "a*": 1, "b*": 2, "C*": 2}, "sunlight_absorbed_by_an_opaque_piece_percent": 44, "daylight_through_a_10_nm_film_percent": 22, "width_of_hyperbolic_range_eV": 0.0, "absorption_of_a_small_sphere_in_water_um2_per_um3": {"400 to 700 nm": 13, "700 to 1350 nm": 4.8}, "mean_interband_ε2_from_800_to_2500_nm": 24}, "structure": {"origin_choice": 2, "cell": {"a": 3.661, "c": 8.992}, "sites": [["Hf", "2c", 0.25, 0.25, 0.2662], ["Cu", "2a", 0.75, 0.25, 0], ["Si", "2b", 0.75, 0.25, 0.5], ["Si", "2c", 0.25, 0.25, 0.8299]], "relaxed_in": "r²SCAN", "starting_structure": "a calculated one from the Materials Project"}, "ground_state": {"method": "r²SCAN", "program": "dft", "energy_above_hull_meV_per_atom": 8, "magnetic_order": "none"}, "notes_on_the_results": {"notes": ["The free electrons' plasma energy is 4.53 eV (4.9 across c and 3.7 along c). The plasmon is given for light polarised across c, where the crystal conducts best. That polarisation's ε₁ first rises through zero at 1.03 eV, but with an ε₂ of 21 that is too damped to count as a plasmon. The lowest zero that is sharp, or has little loss, is the plasmon at 18.79 eV.", "Up to 8 eV, the mean ε₂ of the transitions between bands has a local peak of 27 at 1.6 eV. For light polarised across c, the ε₂ of the transitions between bands is already over 1 at 0.3 eV, the lowest energy that is looked at, so no onset is given. A clear window, in which it stays under 1 just above the plasmon, is looked for only where the plasmon lies under 5 eV.", "At 633 nm, by axis, ε is −1.4 + 20i across c and 5.8 + 29i along c. Depending on the polarisation, it reflects 55% across c and 57% along c, a contrast of 2 points.", "The absorption of a small sphere of it in water has no strong, clear peak between 0.5 and 5 eV, but rises to 41 μm² per μm³ by 5 eV. The sphere's plasmon needs ε₁ near −3.5 and a small ε₂.", "From 2.33 eV to 3.05 eV, ε₁ is negative for one polarisation and positive for another, and that is the widest of several such stretches. But to count as hyperbolic it has to be larger in size than ε₂ in both, and no such range is 0.05 eV wide. Within that stretch it comes nearest at 2.68 eV, where ε is 4.9 + 16i across c and −3.8 + 17i along c."]}, "run_times": {"this_property": ["r²SCAN single point with independent-particle optics (8 atoms, 486 k-points, 48 empty bands): 5.6 min on 4 vCPUs (AMD EPYC)."]}}